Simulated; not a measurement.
{"formula": "Cs3Re4O4(PO4)3", "space_group": "P-43m", "property": "electric field gradients and quadrupole couplings", "method": {"name": "r²SCAN", "program": "dft", "known_error": "In our tests on 74 crystals, none a known magnet or with a U, 83 quadrupole couplings lay typically 10% from the measured ones, but small ones can be far off, and in four salts with nearly degenerate d orbitals Fe's Mössbauer splittings were mostly 1.6 to 3 times too large."}, "notes": ["The gradients are for atoms at rest. Vzz is the tensor's principal value of largest size. A coupling is the size of eQVzz/h, for the isotope's tabulated quadrupole moment Q (Stone, IAEA, INDC(NDS)-0833, 2021). A site's number counts its element's sites in the structure's order. The gradients are calculated with harder PAW data than usual, which can change the gradients at elements other than Re by about a tenth.", "Spin–orbit coupling is left out, which can move the gradients at and beside Re. In our tests it moved some heavy elements' by next to nothing, and Bi's in Bi₂Se₃ by over half.", "The remaining notes are on the crystal's structure and ground state.", "r²SCAN can choose the wrong magnetic order, or give one to a crystal that really has none."], "caution": "The crystal's structure or ground state is in some doubt; see the notes after the results.", "values": {"sites": {"Cs": {"Vzz_1e21_V_per_m2": 15.5, "asymmetry": 0.06, "isotope": "133Cs", "quadrupole_coupling_size_MHz": 1.29, "highest_NQR_line_MHz": 0.275}, "Re": {"Vzz_1e21_V_per_m2": 10.6, "asymmetry": 0.27, "Vzz_axis": "towards a neighbouring O", "isotope": "187Re", "quadrupole_coupling_size_MHz": 498, "highest_NQR_line_MHz": 147}, "P": {"Vzz_1e21_V_per_m2": -1.08, "asymmetry": 0.17}, "O1": {"Vzz_1e21_V_per_m2": -2.85, "asymmetry": 0.03, "isotope": "17O", "quadrupole_coupling_size_MHz": 1.76, "highest_NQR_line_MHz": 0.529}, "O2": {"Vzz_1e21_V_per_m2": 9.92, "asymmetry": 0.55, "isotope": "17O", "quadrupole_coupling_size_MHz": 6.14, "highest_NQR_line_MHz": 1.75}}}, "structure": {"cell": {"a": 7.693}, "sites": [["Cs", "3c", 0, 0.5, 0.5], ["Re", "4e", 0.1172, 0.1172, 0.1172], ["P", "3d", 0.5, 0, 0], ["O", "4e", 0.8522, 0.8522, 0.8522], ["O", "12i", 0.1173, 0.1173, 0.3864]], "relaxed_in": "r²SCAN", "starting_structure": "a guess, made by putting other elements into another crystal's structure, and relaxing or resizing it with learned potentials"}, "ground_state": {"method": "r²SCAN", "program": "dft", "energy_above_hull_meV_per_atom": 49, "magnetic_order": "ferromagnetic", "kind_of_order_is_decided_in_this_method": false}, "notes_on_the_results": {"notes": ["By Löwdin's projections, Re's d orbitals hold 5.22 electrons, and dxy + dx²−y² − (dxz + dyz)/2 − dz² is +0.27, with z along the axis of Vzz. These counts move charge from anions to cations, so they compare only between sites with like neighbours, and to about 0.03 electron. A positive imbalance makes Vzz more positive, but uneven p orbitals, which aren't counted, often outweigh it.", "The gradients are those of the magnetic state, whose order, uneven filling of the orbitals or slight distortion can give a site a gradient or an asymmetry that the structure's symmetry forbids. Where it makes a site's atoms differ, the largest is given. Vzz runs from +14.8 to +15.5 at Cs, from −1.08 to −0.60 at P and from +9.62 to +9.92 at O2. An NQR line leaves out the hyperfine field of that order, which would split it.", "The remaining notes are on the crystal's structure and ground state.", "The magnetic order is undecided, since the lowest states are too close to rank with confidence.", "A distortion to a lower symmetry strains the crystal by up to 1.0% and shifts atoms by up to 0.04 Å, which is averaged out in the structure that is given.", "In r²SCAN, a gap as narrow as this crystal's is often half the real one, or less."]}, "run_times": {"this_property": ["r²SCAN single point with electric field gradients (26 atoms, 5×5×5 k-mesh, spin-polarised, 800 eV cutoff): 2.1 min on 16 vCPUs (Intel Xeon).", "r²SCAN single point (26 atoms, 5×5×5 k-mesh, spin-polarised): 56 s on 16 vCPUs (Intel Xeon).", "Together these used 49 vCPU-minutes."]}}